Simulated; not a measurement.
{"property": "binding of a point defect to a dislocation", "host": "InP", "host_structure": "zinc-blende", "dislocation": "30° Shockley partial", "burgers_vector": "1/6⟨112⟩, 2.41 Å long", "line": "⟨110⟩", "glide_plane": "{111}", "core": "In core", "form": "glide set, with its core atoms paired along the line", "defect": "Bi in place of P", "series": ["Substitutes for P, and its vacancy, at the 30° Shockley partial (In core) in InP, by defect", "Bi in place of P at the dislocations of InP, by dislocation"], "definition": "The defect's energy in the perfect crystal less that at its best place found at the core, each over the same cell without it, so that a positive value means attraction. The defect is defined by the atoms added and removed, and may take any shape. The main value has the Fermi level 65% of the way up each method's own gap, which is about as near to the middle as the clean cores stay neutral in HSE06, and on each side the charge that HSE06 makes stable there, among those found. The cores' own bands keep their filling.", "cell": "A periodic cell of 576 atoms, 16.7 Å long along the line, has two straight dislocations of opposite sign, joined by a ribbon of intrinsic stacking fault. Each lies 20 Å from the nearest other, and the cell was strained to cancel its mean stress, except along the line. The two cores are chemically unlike, and can carry opposite charges, which shifts each one's electrostatic potential. One dislocation takes the defect.", "method": "Plane-wave PAW DFT in our DFT code, at 0 K, with no vibrations or spin–orbit coupling. Every run has a cutoff of 330 eV (the middle of its fade, and below the program's default for many elements) and Gaussian smearing of 0.01 eV. r²SCAN relaxed the structures, at its own lattice. The values in HSE06 and a dielectric-dependent r²SCAN hybrid (10.3% exact exchange, which is 1/ε∞ in r²SCAN) are single points on those. Each supercell's energy follows our DFT code's search for lower electronic states, magnetic ones included. The reference is a perfect supercell of 576 atoms with the same length along the line. Forces are under 0.02 eV/Å, at the k-point (¼, ¼, ¼). Charged cells have Kumagai and Oba's correction, with r²SCAN's static permittivity (a mean of 12.7), and the two cells are aligned by the potential at the atoms farthest from the cores. A charge counts only where our own test finds its carriers bound to the defect, and not spread through the cell or along a core. A carrier that only a hybrid's own relaxation would trap is missed.", "search": "At the core the learned potential PET-MAD made 68 relaxations, from unlike sites and from random leaps. At each charge of the main search another learned potential relaxed 48 starts. DFT relaxed 19 structures: the lowest of those and some sites picked for their strain or bonding, and at other charges its own lowest and some with a bond opened. The perfect crystal was searched likewise, with 3 in DFT.", "known_errors": "This kind of calculation missed its small check against measurements. In Si, r²SCAN binds neutral O 44% and neutral B 90% more strongly than measured, and neutral Au 53% more weakly, though measurements average over sites. A weaker check of sites, mostly against images of nitride alloys, passed with 9 of 10: in eight cases in GaN, AlN and diamond (four from one experiment) r²SCAN puts the solute on the observed side of the core, as its size alone would, and in GaN it picks the dislocation that gathers more Al, but not the one that gathers more Mg. Binding energies in other hosts, and the charge levels, are unchecked. In 15 repeats, a cell with 1.8 times the atoms changed r²SCAN's binding by 0.025 eV (3%) on average, and by up to 0.08 eV (20%) for a charged dopant in GaAs. In 5, a longer line changed it by 0.016 eV (1%) on average. In 29 random cases, two searches from different seeds, one twice as wide and neither with exchanges of atoms, gave main values within 0.05 eV in 25. For a vacancy and an interstitial in SiC they differed by 0.6 and 0.7 eV (19 and 66%). In 6 cases the energy at some charge differed by over 0.1 eV, so the other charges and the levels are less sure. On 67 bindings in 14 semiconductors, r²SCAN in VASP differed by 0.024 eV (2%) on average, and at most by 0.18 eV (43%), for Cu in InP. That leaves out five in which VASP ended in another spin state, and those in which it gave no value. In 58 tests of r²SCAN, PBEsol and RPBE on small cells, these settings gave forces within 0.5% of those at 600 eV with the default cores.", "charge": {"at_the_core": 0, "in_the_perfect_crystal": 0}, "binding_energy_eV": {"r²SCAN": 0.43, "HSE06": 0.43, "dielectric-dependent r²SCAN hybrid": 0.43}, "agreement": "All find attraction. They span 0.00 eV, or 0% of their mean size.", "by_charge": {"+3": {"r²SCAN at the core": "4 In at 2.79–2.87 Å, 1.0 μB, but not stable while the clean core is neutral, so the core itself may hold these carriers", "r²SCAN in the perfect crystal": "not calculated"}, "+2": {"r²SCAN at the core": "4 In at 2.80–2.88 Å, 0.0 μB, but not stable while the clean core is neutral, so the core itself may hold these carriers", "r²SCAN in the perfect crystal": "leaves holes in a band"}, "+1": {"r²SCAN at the core": "4 In at 2.80–2.89 Å, 1.0 μB, but not stable while the clean core is neutral, so the core itself may hold these carriers", "r²SCAN in the perfect crystal": "not calculated"}, "0": {"r²SCAN at the core": "4 In at 2.80–2.89 Å, 0.0 μB", "r²SCAN in the perfect crystal": "4 In at 2.80 Å, 0.0 μB", "binding_eV": {"r²SCAN": 0.43, "HSE06": 0.43}}, "−2": {"r²SCAN at the core": "leaves electrons in a band", "r²SCAN in the perfect crystal": "leaves electrons in a band"}}, "charge_levels": {"about": "Transitions between the charges that count, in eV above the perfect crystal's valence edge, so with no shallow, hydrogen-like ones. HSE06 has only the charges that r²SCAN makes stable in or near its gap, at the core or in the crystal. The core's are given only within the window in which the clean core stays neutral, as judged by the clean array's bands and by opening a bond to trap two carriers.", "r²SCAN": {"crystal's_gap": 1.03, "in_the_perfect_crystal": "none found", "window": [0.56, 1.01], "at_the_core": "none found", "binding_eV_with_the_Fermi_level_at_the_window's_ends": [0.44, 0.43]}, "HSE06": {"crystal's_gap": 1.36, "in_the_perfect_crystal": "none found", "window": [0.83, 1.33], "at_the_core": "none found", "binding_eV_with_the_Fermi_level_at_the_window's_ends": [0.44, 0.43]}}, "by_place": {"about": "r²SCAN's binding at each unlike place that it relaxed, with the charge 0 there and in the perfect crystal.", "columns": ["x from the core's middle (Å)", "y", "the clean site's volume (% over the crystal's)", "nearest atoms", "binding (eV)"], "rows": [[-0.4, -3.5, 3.9, "4 In at 2.80–2.89 Å", 0.43], [-0.4, -3.6, 4.8, "4 In at 2.80–2.89 Å", 0.39], [2.0, -0.2, 7.3, "4 In at 2.81–2.87 Å", 0.25], [9.2, -10.6, 0.0, "4 In at 2.80 Å", 0.0, "between the dislocations"], [2.4, -0.4, 0.0, "4 In at 2.79–2.83 Å", -0.05], [-1.1, 6.7, -2.0, "4 In at 2.78–2.80 Å", -0.19], [-0.4, -3.5, 3.9, "4 In at 2.80–2.89 Å", -0.76]]}, "structures_in_r²SCAN": {"about": "Of the main states. Atoms are given in Å from the guest, with z along the line, and at the core y normal to {111}. The crystal's nearest neighbours are 2.56 Å apart. A Löwdin charge depends on its basis, and suits only a comparison of the two places.", "clean_core": {"period_ang": 8.35, "in_8.35_ang_of_line": {"rings_of_3_4_5_or_7_atoms": {"5": 3}, "atoms_without_their_four_usual_neighbours": {"In bonded to 1 In and 3 P": 2}}, "shortest_and_longest_bonds_ang": {"In–P": [2.51, 2.65], "In–In": [2.8, 2.8]}, "least_and_greatest_bond_angle_deg": [89, 128]}, "at_the_core": {"ang_from_the_core's_middle": 3.6, "side": "away from the extra half-plane (stretched)", "clean_site's_Voronoi_volume_percent_over_the_crystal's": 3.9, "clean_site's_neighbours": {"In": 4}, "electron's_potential_energy_at_the_clean_site_over_the_far_atoms'_eV": -0.04, "nearest_atoms": "4 In at 2.80–2.89 Å", "ang_off_its_site": 0.12, "host_atoms_that_moved_over_0.3_bonds": 0, "Lowdin_charge_e": -0.05, "moment_added_to_the_cell_muB": 0.0, "atoms": ["Bi 0.00 0.00 0.00", "In -1.45 0.83 2.26", "In -0.08 -2.83 0.21", "In 2.69 0.78 0.62", "In -1.55 0.81 -2.30", "P 3.70 -0.16 -1.54", "P -1.60 3.34 1.76", "P -0.06 -0.06 -4.16", "P 1.15 -3.60 -1.88", "P -0.06 -0.06 4.31", "In 2.38 0.76 -3.58", "P -3.83 -0.14 2.10", "In 0.56 4.30 0.69", "P -2.54 -3.60 0.11", "P -3.89 -0.17 -2.14", "P 1.15 -3.59 2.36", "P 2.86 3.28 1.05", "P -1.82 3.31 -2.52"]}, "in_the_perfect_crystal": {"nearest_atoms": "4 In at 2.80 Å", "ang_off_its_site": 0.01, "host_atoms_that_moved_over_0.3_bonds": 0, "Lowdin_charge_e": -0.04, "moment_added_to_the_cell_muB": 0.0, "relaxation_volume_from_the_cell's_pressure_ang3": 20.3, "atoms": ["Bi 0.00 0.00 0.00", "In -1.33 0.94 2.28", "In -1.33 0.94 -2.28", "In 2.64 0.94 0.00", "In -0.01 -2.80 0.00", "P 0.00 0.00 4.24", "P 0.00 0.00 -4.24", "P 3.68 0.00 2.12", "P 1.22 -3.47 2.12", "P 3.68 0.00 -2.13", "P 1.22 -3.47 -2.13", "P 2.45 3.48 0.00", "P -2.46 -3.47 0.00", "P -1.23 3.48 2.12", "P -1.23 3.48 -2.12", "P -3.69 0.00 2.12", "P -3.69 0.00 -2.12"]}}, "run_times": ["r²SCAN relaxation of the host alone in the dipole's cell, with a search for lower electronic states, in our DFT code (576 atoms): 53 s on one H100.", "a search of a defect's sites and shapes, with the learned potential PET-MAD, 2 runs (576 atoms): 111 to 170 s each on 16 vCPUs (Intel Xeon).", "r²SCAN relaxation of the defect in the dipole's cell, with a search for lower electronic states, in our DFT code, 19 runs (576 atoms): 51 to 167 s each on one H100.", "relaxations with a learned potential, and not DFT, 8 runs (576 atoms): 2 to 11 s each on one shared H100.", "r²SCAN relaxation of the host after the guest has left, in the dipole's cell, with a search for lower electronic states, in our DFT code, 2 runs (576 atoms): 76 to 82 s each on one H100.", "HSE06 single point of the defect in the dipole's cell, with a search for lower electronic states, in our DFT code, 4 runs (576 atoms): 123 to 127 s each on one H100.", "HSE06 single point of the host alone in the dipole's cell, with a search for lower electronic states, in our DFT code (576 atoms): 116 s on one H100.", "r²SCAN relaxation of carriers that the clean core traps, in the dipole's cell, with a search for lower electronic states, in our DFT code, 2 runs (576 atoms): 49 to 128 s each on one H200.", "HSE06 single point of carriers that the clean core traps, in the dipole's cell, with a search for lower electronic states, in our DFT code (576 atoms): 108 s on one H200.", "dielectric-dependent r²SCAN hybrid single point of the defect in the dipole's cell, with a search for lower electronic states, in our DFT code (576 atoms): 161 s on one H100.", "dielectric-dependent r²SCAN hybrid single point of the host alone in the dipole's cell, with a search for lower electronic states, in our DFT code (576 atoms): 146 s on one H200.", "r²SCAN relaxation of the host alone in the perfect supercell, with a search for lower electronic states, in our DFT code (576 atoms): 46 s on one H100.", "r²SCAN relaxation of the defect in the perfect supercell, with a search for lower electronic states, in our DFT code, 3 runs (576 atoms): 51 to 72 s each on one H100.", "HSE06 single point of the defect in the perfect supercell, with a search for lower electronic states, in our DFT code (576 atoms): 121 s on one H100.", "HSE06 single point of the host alone in the perfect supercell, with a search for lower electronic states, in our DFT code (576 atoms): 111 s on one H200.", "dielectric-dependent r²SCAN hybrid single point of the defect in the perfect supercell, with a search for lower electronic states, in our DFT code (576 atoms): 164 s on one H100.", "dielectric-dependent r²SCAN hybrid single point of the host alone in the perfect supercell, with a search for lower electronic states, in our DFT code (576 atoms): 148 s on one H200."]}